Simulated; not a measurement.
{"formula": "Ti2NbPt", "space_group": "Ama2", "property": "plasma frequency and Fermi velocity", "method": {"name": "r²SCAN", "program": "The DFT code and BoltzTraP2 26.3.1", "known_error": "In our tests on 28 metals, its plasma frequencies missed the measured ones by 13% in the median and were mostly too high, most of all in the magnets Fe and FeSn, at 1.7 and 2.6 times the measured."}, "notes": ["BoltzTraP2 interpolated the bands from 6570 irreducible k-points. The sums over the Fermi surface are at 300 K, without spin–orbit coupling. The plasma frequency is Drude's, unscreened. All electrons are taken to have one mean free path λ, which isn't calculated. Correlations that make electrons heavier are left out.", "These are the figures of the magnetic order that is given, and can change much with that order."], "caution": "The crystal's structure or ground state is in some doubt; see the notes after the results.", "values": {"plasma_frequency_eV": 2.98, "rms_fermi_velocity_1e5_m_per_s": 3.07, "resistivity_times_mean_free_path_1e-16_ohm_m2": 18.2, "lowest_plasma_frequency_eV": 2.86, "highest_plasma_frequency_eV": 3.2, "resistivity_times_mean_free_path_along_best_axis_1e-16_ohm_m2": 17.3, "resistivity_times_mean_free_path_along_worst_axis_1e-16_ohm_m2": 19.1}, "structure": {"cell": {"a": 5.122, "b": 7.149, "c": 7.136}, "sites": [["Ti", "4a", 0, 0, 0], ["Ti", "4b", 0.25, 0.1232, 0.3698], ["Nb", "4b", 0.25, 0.3731, 0.1201], ["Pt", "4b", 0.25, 0.2505, 0.7463]], "relaxed_in": "r²SCAN", "starting_structure": "a calculated one from the Open Quantum Materials Database"}, "ground_state": {"method": "r²SCAN", "program": "dft", "energy_above_hull_meV_per_atom": 0, "magnetic_order": "antiferromagnetic"}, "notes_on_the_results": {"notes": ["The plasma frequency is 3.20 eV along a, 2.87 along c and 2.86 along b, with a root mean square of 2.98. On their own k-mesh, these sums have 0.59 states per eV and atom at the Fermi level.", "The resistivity times λ is 17.3 × 10⁻¹⁶ Ω m² along a, 18.3 along b and 19.1 along c, with a harmonic mean of 18.2.", "The remaining notes are on the crystal's structure and ground state.", "DFT often gives a metal weak moments that the real one lacks, so this one's may not be real.", "Spin–orbit coupling takes the ground state's density of states at the Fermi level from 0.59 to 0.74 per eV per atom. So large a change may come from a sharp peak, and is then unreliable.", "Spin–orbit coupling takes the ground state's largest spin moment from 0.37 to 0.15 μB."]}, "run_times": {"this_property": ["r²SCAN single point with band energies, 32 runs (16 atoms, 384 k-points, spin-polarised): from 46 s (bands at 60 k-points) to 3.6 min (bands at 392 k-points) on 16 vCPUs (AMD EPYC), summing to 69 min.", "BoltzTraP2, band interpolation and Boltzmann transport, 5 runs (16 atoms, 24 bands): from 8 s (60 irreducible k-points) to 57 s (2,353 irreducible k-points) on 4 vCPUs (AMD EPYC), summing to 99 s.", "BoltzTraP2, band interpolation and Boltzmann transport (16 atoms, 24 bands, 6,570 irreducible k-points): 4.8 min on 32 vCPUs (AMD EPYC).", "Together these used 21 vCPU-hours."]}}